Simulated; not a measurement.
{"formula": "Mg4CuIn3", "space_group": "P4/mmm", "property": "electric field gradients and quadrupole couplings", "method": {"name": "r²SCAN", "program": "dft", "known_error": "In our tests on 74 crystals, 83 quadrupole couplings of various elements lay typically 10% from the measured ones, and within 25% four times in five, though small ones can be far off."}, "notes": ["The gradients are for atoms at rest. Vzz is the tensor's principal value of largest size. A coupling is the size of eQVzz/h, for the isotope's tabulated quadrupole moment Q (Stone, IAEA, INDC(NDS)-0833, 2021). A site's number counts its element's sites in the structure's order.", "Spin–orbit coupling is left out, which can move the gradients at and beside In. In our tests it moved some heavy elements' by next to nothing, and Bi's in Bi₂Se₃ by over half."], "caution": "Some of these results are doubtful; see the notes after them.", "values": {"sites": {"Mg1": {"Vzz_1e21_V_per_m2": 0.34, "asymmetry": 0.0, "isotope": "25Mg", "quadrupole_coupling_size_MHz": 1.62, "highest_NQR_line_MHz": 0.485}, "Mg2": {"Vzz_1e21_V_per_m2": 0.23, "asymmetry": 0.0, "isotope": "25Mg", "quadrupole_coupling_size_MHz": 1.12, "highest_NQR_line_MHz": 0.335}, "Cu": {"Vzz_1e21_V_per_m2": 1.9, "asymmetry": 0.0, "Vzz_axis": "along c", "isotope": "63Cu", "quadrupole_coupling_size_MHz": 10.1, "highest_NQR_line_MHz": 5.05}, "In1": {"Vzz_1e21_V_per_m2": -3.4, "asymmetry": 0.0, "isotope": "115In", "quadrupole_coupling_size_MHz": 63.4, "highest_NQR_line_MHz": 10.6}, "In2": {"Vzz_1e21_V_per_m2": -2.5, "asymmetry": 0.0, "isotope": "115In", "quadrupole_coupling_size_MHz": 46.6, "highest_NQR_line_MHz": 7.77}}}, "structure": {"cell": {"a": 3.204, "c": 16.202}, "sites": [["Mg", "2g", 0, 0, 0.0934], ["Mg", "2g", 0, 0, 0.3645], ["Cu", "1c", 0.5, 0.5, 0], ["In", "1d", 0.5, 0.5, 0.5], ["In", "2h", 0.5, 0.5, 0.2294]], "relaxed_in": "r²SCAN", "starting_structure": "a calculated one from the Alexandria database"}, "ground_state": {"method": "r²SCAN", "program": "dft", "energy_above_hull_meV_per_atom": 27, "magnetic_order": "none"}, "notes_on_the_results": {"notes": ["By Löwdin's projections, Cu's d orbitals hold 9.86 electrons, and dxy + dx²−y² − (dxz + dyz)/2 − dz² is 0.00, with z along the axis of Vzz. These counts move charge from anions to cations, so they compare only between sites with like neighbours, and to about 0.03 electron. A positive imbalance makes Vzz more positive, but uneven p orbitals, which aren't counted, often outweigh it.", "At Mg1, Mg2, In1 and In2, a coarser mesh of k-points may change the gradient by up to a quarter, or by 0.04 × 10²¹ V/m² where it is small."]}, "run_times": {"this_property": ["r²SCAN single point with electric field gradients (8 atoms, 2,400 k-points): 11 s on 16 vCPUs (AMD EPYC).", "r²SCAN single point with electric field gradients (8 atoms, 1,176 k-points): 22 s on 4 vCPUs (AMD EPYC).", "r²SCAN single point (8 atoms, 512 k-points): 16 s on 4 vCPUs (AMD EPYC).", "Together these used 5.5 vCPU-minutes."]}}